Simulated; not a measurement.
{"formula": "NaH2PO4·2H2O", "space_group": "P2_12_12_1", "property": "second-order optical susceptibility", "method": {"name": "r²SCAN perturbation theory to third order, for the electrons at low frequency with the ions held", "program": "The DFT code, with our own scripts for the figures over directions", "known_error": "In our tests on 17 crystals with gaps over 1.5 eV in r²SCAN, a main entry was typically 15% from the one measured with infrared light and at worst 3 times it, in NaNO₂, and small entries were far rougher."}, "notes": ["The response has local fields but no excitons, and keeps r²SCAN's own gap, which is about 6.0 eV on its k-mesh, though a mesh can miss the band edges.", "d is half of χ⁽²⁾, in Voigt's notation with x, y and z along a, b and c. Symmetry, and Kleinman's at low frequency, gives the entries that aren't listed, and all change sign in the inverted crystal.", "A powder's d is Kurtz and Perry's root mean square over orientations, which ignores phase matching. The largest d is a size, without its sign.", "Miller's ratio is the powder's d over the cube of the mean linear susceptibility.", "The groups that contain hydrogen are held in one orientation here. In a real crystal such groups often turn or are disordered, which can average their share of the effect away.", "The remaining notes are on the crystal's structure and ground state.", "The gap in r²SCAN is typically 20 to 30% too narrow, by our tests."], "values": {"powder_d_pm_per_V": 0.16, "largest_d_with_pump_and_harmonic_polarised_alike_pm_per_V": 0.21, "light_polarised_for_that_d": "at θ = 55° from z and φ = 45° from x", "d_pm_per_V": {"d14": 0.18}, "refractive_indices_for_light_polarised": {"along a": 1.448, "along b": 1.472, "along c": 1.493}, "miller_ratio_pm_per_V": 0.099}, "measured": ["Measured: refractive index 1.4629 (orthorhombic, single listed value).", "Measured: refractive index 1.4629 (single value).", "Measured: refractive index 1.4629 (at 589 nm)."], "structure": {"cell": {"a": 6.548, "b": 7.183, "c": 11.259}, "sites": [["Na", "4a", 0.2175, 0.1091, 0.4216], ["H", "4a", 0.0143, 0.4347, 0.3766], ["H", "4a", 0.0159, 0.0959, 0.6518], ["H", "4a", 0.0936, 0.4713, 0.5039], ["H", "4a", 0.1244, 0.6495, 0.2556], ["H", "4a", 0.1427, 0.4709, 0.1802], ["H", "4a", 0.2252, 0.2654, 0.9669], ["P", "4a", 0.0419, 0.7839, 0.6517], ["O", "4a", 0.0236, 0.3785, 0.4554], ["O", "4a", 0.0452, 0.5453, 0.2264], ["O", "4a", 0.0528, 0.7741, 0.7847], ["O", "4a", 0.0687, 0.9872, 0.6022], ["O", "4a", 0.1823, 0.2204, 0.8846], ["O", "4a", 0.1977, 0.6653, 0.5861]], "relaxed_in": "r²SCAN", "starting_structure": "a measured one from the Crystallography Open Database"}, "ground_state": {"method": "r²SCAN", "program": "dft", "energy_above_hull_meV_per_atom": 0, "magnetic_order": "none"}, "run_times": {"this_property": ["r²SCAN DFPT Raman tensors and χ⁽²⁾ with their ground state (56 atoms, 18 k-points, further k-points of its own for the field's response): 99 s on 16 vCPUs (Intel Xeon)."]}}